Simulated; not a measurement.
{"material": "amorphous Al₀.₉Y₀.₁O₁.₅ on SiGe", "family": "amorphous insulators on silicon, germanium and other cubic channels", "design": {"channel": "SiGe", "host": "Al", "guest": "Y", "share": 0.1, "nitrogen": 0}, "what": "one periodic stack of amorphous Al₀.₉Y₀.₁O₁.₅ and SiGe(001), with two interfaces", "formula": "Al50Y6Ge44O100Si44", "method": "A stack is periodic, with two abrupt interfaces on SiGe(001), and has no native oxide, interlayer, hydrogen or fixed charge. The insulator has just enough extra anions to take the electrons of the faces' cut bonds. The channel is an unstrained, ordered cell of eight atoms, and not a random alloy. The insulator was melted and quenched between the faces by the learned potential PET-MAD, with every mass set to 25 u, under restraints that keep the channel whole, its back bonds free of anions, the anions apart and the film unpolarised. Then r²SCAN relaxed it for up to about eight steps at one k-point, with the channel's inner planes held, and lined up the two sides by the potentials at their atoms. The insulator's edges are medians over 6 cells of the glass alone, which PET-MAD quenched and r²SCAN relaxed. They are from PBE0 with 1/ε∞ of exact exchange, in one snapshot of PET-MAD's zero-point and 300 K vibrations. The channel's edges are HSE06's at r²SCAN's lattice, with the valence edge raised as spin–orbit coupling raises r²SCAN's. The code is our DFT code, but for the channel's lattice and spin–orbit shift and the glass's ε∞, which are VASP's.", "check_against_measurements": {"summary": "This method failed its check, against internal photoemission from one group on 12 channels and photoemission from seven groups on silicon. Between channels, a change in the insulator's conduction edge over the channel's valence edge was 0.68 eV off (root mean square), where 0.5 was allowed and predicting no change gives 0.70. A change of insulator was 0.69 eV off for electrons, against 0.64, and 0.87 for holes, against 0.92. Without silica, both were about twice as far off as predicting no change. Against internal photoemission, the conduction edges of insulators other than silica lay 0.5 eV too low on silicon, on average, and 0.5 eV too high on germanium. Barriers for holes were 0.7 eV too high on average, and Al₂O₃'s and HfO₂'s on silicon 0.9 to 2.3 eV too high. Nine of the alloy channels weren't compared, SiGe among them. The channel's gap, which the barrier for electrons subtracts, is unchecked, as are the density, the permittivity and the bonds.", "properties": {}}, "caveats": ["The potential feels no long-range field, and it sets where the ions near the interface end up, and so the interface's dipole. Melting eight pairs again in r²SCAN moved their mean barriers by up to 0.7 eV, and the standard errors leave that out.", "A stack has a gap if r²SCAN gives it over 0.3 eV at its one k-point. The others are averaged in, and the mean is unsound if they are the majority.", "By our own rule, a cell is partly crystallised if its cations' strongest Bragg peak is over half a perfect crystal's. Glassy ones have 0.15 to 0.4 of it, and some lie between.", "The hybrid's gaps of these glasses can miss those of real films by about 2 eV either way. Silica's is 9.9 eV against a measured 8.9 (Afanas'ev and Stesmans, 2000)."], "this_stack": {"electron_barrier_ev": 2.03, "hole_barrier_ev": 4.135, "r2scan_gap_at_one_k_point_ev": 0.68}, "mean_of_all_stacks": {"electron_barrier_ev": 2.011, "hole_barrier_ev": 4.156, "percent_with_a_gap": 90.0}, "partly_crystallised": false, "strongest_bragg_peak_of_the_cations": 0.189, "mean_atom_of_the_channel_faces": {"bonds_to_insulator_anions": 2.0, "bonds_to_insulator_cations": 0.062, "bonds_along_the_face": 0.0, "share_with_under_four_bonds": 0.062}, "largest_force_left_ev_angstrom": 0.023, "quench_ps": 14.1, "structure_from_learned_potential": {"lattice_angstrom": [[11.106, 0.0, 0.0], [0.0, 11.106, 0.0], [0.0, 0.0, 31.387]], "sites_fractional": [["Si", 0.9857, 0.9826, 0.4491], ["Ge", 0.2596, 0.2592, 0.4316], ["Si", 0.0266, 0.5002, 0.4481], ["Ge", 0.2346, 0.7092, 0.4337], ["Si", 0.5267, 0.9942, 0.4406], ["Ge", 0.7331, 0.2265, 0.4326], ["Si", 0.5544, 0.4725, 0.4683], ["Ge", 0.7788, 0.7671, 0.4467], ["Si", 0.1274, 0.3875, 0.3944], ["Ge", 0.3887, 0.1131, 0.398], ["Si", 0.1167, 0.8718, 0.4016], ["Ge", 0.4017, 0.5965, 0.401], ["Si", 0.6135, 0.3861, 0.3985], ["Ge", 0.8938, 0.1156, 0.398], ["Si", 0.6351, 0.8668, 0.3969], ["Ge", 0.8937, 0.6222, 0.403], ["Si", 0.0057, 0.2527, 0.3539], ["Ge", 0.2437, 0.9967, 0.3559], ["Si", 0.0026, 0.7498, 0.3546], ["Ge", 0.2549, 0.5088, 0.3518], ["Si", 0.5032, 0.251, 0.3539], ["Ge", 0.7515, 0.0009, 0.3534], ["Si", 0.502, 0.7464, 0.3553], ["Ge", 0.7525, 0.504, 0.3567], ["Si", 0.1223, 0.125, 0.3096], ["Ge", 0.3778, 0.375, 0.3096], ["Si", 0.1223, 0.625, 0.3096], ["Ge", 0.3778, 0.875, 0.3096], ["Si", 0.6223, 0.125, 0.3096], ["Ge", 0.8778, 0.375, 0.3096], ["Si", 0.6223, 0.625, 0.3096], ["Ge", 0.8778, 0.875, 0.3096], ["Si", 0.0027, 0.0, 0.2654], ["Ge", 0.2472, 0.25, 0.2654], ["Si", 0.0027, 0.5, 0.2654], ["Ge", 0.2472, 0.75, 0.2654], ["Si", 0.5027, 0.0, 0.2654], ["Ge", 0.7472, 0.25, 0.2654], ["Si", 0.5027, 0.5, 0.2654], ["Ge", 0.7472, 0.75, 0.2654], ["Si", 0.1223, 0.375, 0.2212], ["Ge", 0.3778, 0.125, 0.2212], ["Si", 0.1223, 0.875, 0.2212], ["Ge", 0.3778, 0.625, 0.2212], ["Si", 0.6223, 0.375, 0.2212], ["Ge", 0.8778, 0.125, 0.2212], ["Si", 0.6223, 0.875, 0.2212], ["Ge", 0.8778, 0.625, 0.2212], ["Si", 0.0027, 0.25, 0.1769], ["Ge", 0.2472, 0.0, 0.1769], ["Si", 0.0027, 0.75, 0.1769], ["Ge", 0.2472, 0.5, 0.1769], ["Si", 0.5027, 0.25, 0.1769], ["Ge", 0.7472, 0.0, 0.1769], ["Si", 0.5027, 0.75, 0.1769], ["Ge", 0.7472, 0.5, 0.1769], ["Si", 0.1223, 0.125, 0.1327], ["Ge", 0.3778, 0.375, 0.1327], ["Si", 0.1223, 0.625, 0.1327], ["Ge", 0.3778, 0.875, 0.1327], ["Si", 0.6223, 0.125, 0.1327], ["Ge", 0.8778, 0.375, 0.1327], ["Si", 0.6223, 0.625, 0.1327], ["Ge", 0.8778, 0.875, 0.1327], ["Si", 0.9993, 0.0027, 0.0896], ["Ge", 0.2475, 0.2507, 0.0857], ["Si", 0.999, 0.5017, 0.086], ["Ge", 0.2497, 0.751, 0.0902], ["Si", 0.4963, 0.0025, 0.086], ["Ge", 0.7466, 0.254, 0.0883], ["Si", 0.503, 0.4994, 0.0885], ["Ge", 0.7477, 0.7517, 0.0873], ["Si", 0.118, 0.3738, 0.0413], ["Ge", 0.3776, 0.1317, 0.037], ["Si", 0.1259, 0.8804, 0.0484], ["Ge", 0.377, 0.6256, 0.0469], ["Si", 0.6204, 0.3759, 0.0426], ["Ge", 0.8807, 0.1316, 0.0459], ["Si", 0.6195, 0.8749, 0.0435], ["Ge", 0.8807, 0.6365, 0.0396], ["Si", 0.0158, 0.2292, 0.9979], ["Ge", 0.219, 0.0147, 0.9963], ["Si", 0.0354, 0.7479, 0.0014], ["Ge", 0.2305, 0.5242, 0.0007], ["Si", 0.522, 0.2446, 0.9939], ["Ge", 0.7261, 0.0307, 0.005], ["Si", 0.5176, 0.7271, 0.0028], ["Ge", 0.7293, 0.522, 0.9974], ["Al", 0.5792, 0.2177, 0.4993], ["O", 0.8571, 0.4586, 0.7285], ["Al", 0.2673, 0.9542, 0.6699], ["Al", 0.2298, 0.3474, 0.7375], ["O", 0.2991, 0.4973, 0.9522], ["Al", 0.2687, 0.7397, 0.5994], ["O", 0.482, 0.4371, 0.8731], ["O", 0.2003, 0.8763, 0.6254], ["O", 0.8771, 0.892, 0.4591], ["Al", 0.2384, 0.5762, 0.6935], ["O", 0.4438, 0.7752, 0.9615], ["Al", 0.473, 0.2943, 0.8937], ["Al", 0.3759, 0.8698, 0.923], ["O", 0.1061, 0.7278, 0.8925], ["Al", 0.0351, 0.5997, 0.8716], ["O", 0.2252, 0.9838, 0.763], ["O", 0.7694, 0.6614, 0.5909], ["O", 0.9775, 0.0365, 0.7652], ["O", 0.5898, 0.909, 0.7728], ["O", 0.4014, 0.5816, 0.6937], ["O", 0.0909, 0.3465, 0.5708], ["O", 0.3518, 0.2502, 0.6056], ["O", 0.9676, 0.5016, 0.6301], ["Al", 0.7152, 0.5067, 0.5908], ["O", 0.2634, 0.9988, 0.4785], ["Al", 0.8276, 0.9436, 0.8518], ["O", 0.8927, 0.2638, 0.6277], ["O", 0.4844, 0.9091, 0.479], ["Al", 0.8377, 0.4296, 0.787], ["O", 0.8284, 0.4242, 0.5593], ["Al", 0.814, 0.7362, 0.6393], ["O", 0.7296, 0.4172, 0.6389], ["Al", 0.7307, 0.2474, 0.8406], ["O", 0.975, 0.7627, 0.6364], ["O", 0.0959, 0.209, 0.8515], ["Al", 0.0074, 0.3301, 0.8507], ["Y", 0.0397, 0.5821, 0.7625], ["O", 0.1405, 0.4602, 0.712], ["Al", 0.4841, 0.0817, 0.8655], ["O", 0.3507, 0.0861, 0.6791], ["Al", 0.67, 0.0431, 0.782], ["O", 0.3548, 0.3379, 0.6994], ["O", 0.4873, 0.3062, 0.9495], ["Y", 0.2286, 0.0958, 0.8307], ["O", 0.9514, 0.0178, 0.6285], ["Al", 0.0515, 0.9022, 0.6441], ["Al", 0.471, 0.8593, 0.5873], ["O", 0.108, 0.1256, 0.9797], ["Al", 0.8049, 0.405, 0.5037], ["Al", 0.7243, 0.2549, 0.647], ["Al", 0.5818, 0.5293, 0.8378], ["O", 0.338, 0.8621, 0.5575], ["Al", 0.891, 0.384, 0.9203], ["O", 0.7821, 0.7418, 0.9483], ["O", 0.3338, 0.8452, 0.7072], ["O", 0.332, 0.6229, 0.5599], ["Y", 0.44, 0.5836, 0.9192], ["O", 0.0562, 0.7905, 0.7517], ["O", 0.3273, 0.4512, 0.7676], ["O", 0.1791, 0.9232, 0.8633], ["O", 0.1243, 0.642, 0.9855], ["O", 0.7837, 0.4917, 0.9406], ["O", 0.8752, 0.6388, 0.8712], ["O", 0.5488, 0.2265, 0.6566], ["Al", 0.3424, 0.8871, 0.5021], ["Al", 0.3049, 0.6032, 0.7939], ["Al", 0.4448, 0.7389, 0.6842], ["O", 0.7389, 0.2599, 0.4921], ["Al", 0.4875, 0.6108, 0.5451], ["Al", 0.7573, 0.6348, 0.9107], ["O", 0.855, 0.2971, 0.8732], ["O", 0.71, 0.1051, 0.6245], ["O", 0.989, 0.4121, 0.8035], ["O", 0.0171, 0.4505, 0.8914], ["Al", 0.7989, 0.7151, 0.8269], ["O", 0.1169, 0.9741, 0.6898], ["O", 0.9429, 0.4212, 0.4785], ["O", 0.1975, 0.2472, 0.4812], ["O", 0.6202, 0.1399, 0.9866], ["Al", 0.0553, 0.6321, 0.6177], ["O", 0.9348, 0.9305, 0.8938], ["Al", 0.9975, 0.1628, 0.651], ["O", 0.5925, 0.6096, 0.9813], ["O", 0.594, 0.2059, 0.8687], ["O", 0.2666, 0.7509, 0.4886], ["O", 0.9398, 0.2978, 0.962], ["O", 0.4847, 0.9516, 0.8962], ["Y", 0.7121, 0.6271, 0.7384], ["Al", 0.193, 0.2435, 0.5905], ["Al", 0.1098, 0.0811, 0.7364], ["O", 0.1318, 0.5801, 0.4747], ["O", 0.6174, 0.6178, 0.8859], ["O", 0.1963, 0.2075, 0.7571], ["O", 0.4303, 0.0236, 0.8175], ["O", 0.7463, 0.7255, 0.4984], ["O", 0.1431, 0.1893, 0.6382], ["Al", 0.5668, 0.0692, 0.6475], ["O", 0.3671, 0.1843, 0.8778], ["O", 0.6124, 0.113, 0.4553], ["Al", 0.8001, 0.9801, 0.6144], ["Al", 0.6608, 0.2842, 0.7428], ["O", 0.7538, 0.0747, 0.8297], ["Y", 0.5241, 0.8041, 0.8333], ["O", 0.4988, 0.3427, 0.4819], ["Al", 0.9268, 0.8814, 0.7608], ["O", 0.7769, 0.9025, 0.5687], ["Al", 0.1764, 0.1033, 0.5033], ["O", 0.6554, 0.662, 0.8064], ["O", 0.3541, 0.7478, 0.8856], ["O", 0.1542, 0.6081, 0.8266], ["Al", 0.0886, 0.8833, 0.9094], ["Al", 0.4403, 0.4526, 0.7258], ["O", 0.4144, 0.7681, 0.6295], ["Al", 0.2069, 0.6378, 0.5238], ["O", 0.5866, 0.7484, 0.7053], ["O", 0.2981, 0.7768, 0.8023], ["O", 0.5754, 0.1662, 0.7647], ["O", 0.1184, 0.6806, 0.5685], ["O", 0.7973, 0.6216, 0.6748], ["O", 0.5755, 0.5054, 0.5698], ["O", 0.7531, 0.8752, 0.6545], ["O", 0.4472, 0.6056, 0.8175], ["O", 0.7139, 0.8342, 0.8597], ["O", 0.0061, 0.8402, 0.9612], ["Al", 0.2212, 0.7684, 0.8528], ["Al", 0.9529, 0.3758, 0.5926], ["O", 0.6982, 0.4157, 0.8215], ["O", 0.8088, 0.8019, 0.734], ["Al", 0.8507, 0.4755, 0.6722], ["O", 0.2291, 0.6548, 0.7429], ["O", 0.6943, 0.4919, 0.4804], ["O", 0.4734, 0.0109, 0.6056], ["O", 0.861, 0.6012, 0.7893], ["O", 0.7864, 0.9988, 0.9559], ["O", 0.2368, 0.1226, 0.5553], ["O", 0.5035, 0.1403, 0.5358], ["O", 0.56, 0.7584, 0.5577], ["O", 0.8914, 0.8454, 0.8135], ["O", 0.1969, 0.6364, 0.644], ["Al", 0.6844, 0.8882, 0.7115], ["Al", 0.8676, 0.1492, 0.7383], ["Al", 0.3886, 0.2328, 0.6598], ["O", 0.7583, 0.2388, 0.7015], ["Y", 0.4302, 0.0213, 0.7466], ["Al", 0.2155, 0.8222, 0.7542], ["O", 0.5632, 0.9811, 0.6921], ["O", 0.5912, 0.4272, 0.7355], ["O", 0.4778, 0.5799, 0.4898], ["O", 0.7674, 0.0239, 0.7382], ["Al", 0.7202, 0.7695, 0.5498], ["O", 0.0301, 0.056, 0.4899], ["Al", 0.3942, 0.1248, 0.5721], ["O", 0.9946, 0.1775, 0.7061], ["O", 0.2353, 0.9308, 0.9448], ["O", 0.7961, 0.2611, 0.7793], ["Al", 0.8577, 0.8724, 0.9399]]}, "structure_after_r2scan": {"lattice_angstrom": [[11.106, 0.0, 0.0], [0.0, 11.106, 0.0], [0.0, 0.0, 31.387]], "sites_fractional": [["Si", 0.9854, 0.9779, 0.4483], ["Ge", 0.264, 0.2595, 0.4311], ["Si", 0.029, 0.4964, 0.4469], ["Ge", 0.2367, 0.7059, 0.4334], ["Si", 0.5291, 0.9905, 0.4407], ["Ge", 0.7378, 0.2193, 0.4338], ["Si", 0.5668, 0.4597, 0.4703], ["Ge", 0.7777, 0.767, 0.4459], ["Si", 0.1286, 0.3838, 0.3936], ["Ge", 0.3909, 0.1104, 0.3987], ["Si", 0.1175, 0.8674, 0.4021], ["Ge", 0.3988, 0.5906, 0.4005], ["Si", 0.6193, 0.381, 0.4009], ["Ge", 0.895, 0.1123, 0.3976], ["Si", 0.6335, 0.8619, 0.3965], ["Ge", 0.8931, 0.6213, 0.4038], ["Si", 0.0039, 0.2507, 0.3535], ["Ge", 0.2436, 0.9955, 0.356], ["Si", 0.002, 0.7484, 0.3544], ["Ge", 0.252, 0.5078, 0.3508], ["Si", 0.504, 0.2513, 0.3546], ["Ge", 0.7494, 0.9985, 0.3533], ["Si", 0.4978, 0.7437, 0.3548], ["Ge", 0.7519, 0.5019, 0.3568], ["Si", 0.1223, 0.125, 0.3096], ["Ge", 0.3778, 0.375, 0.3096], ["Si", 0.1223, 0.625, 0.3096], ["Ge", 0.3778, 0.875, 0.3096], ["Si", 0.6223, 0.125, 0.3096], ["Ge", 0.8778, 0.375, 0.3096], ["Si", 0.6223, 0.625, 0.3096], ["Ge", 0.8778, 0.875, 0.3096], ["Si", 0.0027, 0.0, 0.2654], ["Ge", 0.2472, 0.25, 0.2654], ["Si", 0.0027, 0.5, 0.2654], ["Ge", 0.2472, 0.75, 0.2654], ["Si", 0.5027, 0.0, 0.2654], ["Ge", 0.7472, 0.25, 0.2654], ["Si", 0.5027, 0.5, 0.2654], ["Ge", 0.7472, 0.75, 0.2654], ["Si", 0.1223, 0.375, 0.2212], ["Ge", 0.3778, 0.125, 0.2212], ["Si", 0.1223, 0.875, 0.2212], ["Ge", 0.3778, 0.625, 0.2212], ["Si", 0.6223, 0.375, 0.2212], ["Ge", 0.8778, 0.125, 0.2212], ["Si", 0.6223, 0.875, 0.2212], ["Ge", 0.8778, 0.625, 0.2212], ["Si", 0.0027, 0.25, 0.1769], ["Ge", 0.2472, 0.0, 0.1769], ["Si", 0.0027, 0.75, 0.1769], ["Ge", 0.2472, 0.5, 0.1769], ["Si", 0.5027, 0.25, 0.1769], ["Ge", 0.7472, 0.0, 0.1769], ["Si", 0.5027, 0.75, 0.1769], ["Ge", 0.7472, 0.5, 0.1769], ["Si", 0.1223, 0.125, 0.1327], ["Ge", 0.3778, 0.375, 0.1327], ["Si", 0.1223, 0.625, 0.1327], ["Ge", 0.3778, 0.875, 0.1327], ["Si", 0.6223, 0.125, 0.1327], ["Ge", 0.8778, 0.375, 0.1327], ["Si", 0.6223, 0.625, 0.1327], ["Ge", 0.8778, 0.875, 0.1327], ["Si", 0.9985, 0.0028, 0.0901], ["Ge", 0.2469, 0.2498, 0.0861], ["Si", 0.9982, 0.5011, 0.0862], ["Ge", 0.2493, 0.7514, 0.0906], ["Si", 0.4953, 0.0015, 0.0862], ["Ge", 0.7465, 0.2537, 0.0887], ["Si", 0.5021, 0.4996, 0.0887], ["Ge", 0.7472, 0.7512, 0.0877], ["Si", 0.1173, 0.372, 0.0419], ["Ge", 0.375, 0.1287, 0.037], ["Si", 0.1226, 0.8778, 0.049], ["Ge", 0.3749, 0.6245, 0.0471], ["Si", 0.6182, 0.3734, 0.0429], ["Ge", 0.8784, 0.129, 0.0461], ["Si", 0.6176, 0.8723, 0.0438], ["Ge", 0.8781, 0.6343, 0.0397], ["Si", 0.0146, 0.2273, 0.999], ["Ge", 0.2153, 0.0105, 0.9973], ["Si", 0.0338, 0.7435, 0.0025], ["Ge", 0.2301, 0.5201, 0.0015], ["Si", 0.5211, 0.2397, 0.9951], ["Ge", 0.7248, 0.026, 0.0057], ["Si", 0.5152, 0.7248, 0.0031], ["Ge", 0.7266, 0.5187, 0.9986], ["Al", 0.5904, 0.2066, 0.5018], ["O", 0.8541, 0.4526, 0.7286], ["Al", 0.2649, 0.9462, 0.6701], ["Al", 0.2249, 0.3392, 0.7379], ["O", 0.2955, 0.4924, 0.9525], ["Al", 0.2681, 0.7317, 0.5991], ["O", 0.4784, 0.4304, 0.874], ["O", 0.1985, 0.8669, 0.6258], ["O", 0.8732, 0.8926, 0.4595], ["Al", 0.2347, 0.567, 0.6938], ["O", 0.4413, 0.7711, 0.9617], ["Al", 0.4681, 0.288, 0.8947], ["Al", 0.3712, 0.8647, 0.9235], ["O", 0.101, 0.721, 0.8926], ["Al", 0.0298, 0.593, 0.8716], ["O", 0.2217, 0.9748, 0.7635], ["O", 0.7697, 0.6515, 0.5899], ["O", 0.9755, 0.0292, 0.766], ["O", 0.5856, 0.9013, 0.7743], ["O", 0.3976, 0.5732, 0.6946], ["O", 0.0926, 0.3385, 0.5724], ["O", 0.3516, 0.2412, 0.6066], ["O", 0.9668, 0.4944, 0.6308], ["Al", 0.7153, 0.4967, 0.5904], ["O", 0.2666, 0.9924, 0.4774], ["Al", 0.8227, 0.936, 0.8524], ["O", 0.8928, 0.2549, 0.6287], ["O", 0.4887, 0.9084, 0.4803], ["Al", 0.833, 0.422, 0.7874], ["O", 0.8317, 0.4135, 0.5606], ["Al", 0.8116, 0.728, 0.6382], ["O", 0.7288, 0.4086, 0.639], ["Al", 0.7255, 0.2408, 0.8411], ["O", 0.9731, 0.7537, 0.6361], ["O", 0.0911, 0.2029, 0.8524], ["Al", 0.0022, 0.3237, 0.8514], ["Y", 0.0343, 0.5748, 0.7625], ["O", 0.136, 0.4516, 0.7122], ["Al", 0.478, 0.0762, 0.8658], ["O", 0.3477, 0.0781, 0.6804], ["Al", 0.6676, 0.0343, 0.7824], ["O", 0.3504, 0.3295, 0.7], ["O", 0.485, 0.2996, 0.9504], ["Y", 0.2225, 0.0892, 0.8311], ["O", 0.948, 0.008, 0.63], ["Al", 0.0497, 0.8931, 0.6444], ["Al", 0.4706, 0.8508, 0.5876], ["O", 0.1061, 0.1226, 0.9811], ["Al", 0.816, 0.3938, 0.5048], ["Al", 0.7238, 0.2467, 0.6478], ["Al", 0.5771, 0.5221, 0.8383], ["O", 0.3383, 0.8563, 0.5577], ["Al", 0.8864, 0.3781, 0.9211], ["O", 0.779, 0.7355, 0.949], ["O", 0.3303, 0.8361, 0.7073], ["O", 0.3326, 0.6162, 0.5589], ["Y", 0.4351, 0.5782, 0.9192], ["O", 0.0508, 0.7827, 0.7523], ["O", 0.3217, 0.4443, 0.7679], ["O", 0.1744, 0.917, 0.8643], ["O", 0.1238, 0.6388, 0.9869], ["O", 0.7802, 0.4866, 0.9419], ["O", 0.87, 0.6325, 0.8717], ["O", 0.5468, 0.2175, 0.6582], ["Al", 0.3457, 0.8824, 0.5022], ["Al", 0.2989, 0.5958, 0.7944], ["Al", 0.441, 0.73, 0.6844], ["O", 0.7501, 0.2483, 0.4935], ["Al", 0.4884, 0.6018, 0.5444], ["Al", 0.7531, 0.6288, 0.9114], ["O", 0.8496, 0.2909, 0.8741], ["O", 0.7085, 0.0972, 0.6254], ["O", 0.984, 0.4043, 0.804], ["O", 0.0119, 0.4445, 0.8919], ["Al", 0.7932, 0.7079, 0.827], ["O", 0.1149, 0.9647, 0.6902], ["O", 0.9521, 0.4171, 0.4795], ["O", 0.1982, 0.2422, 0.48], ["O", 0.62, 0.136, 0.9873], ["Al", 0.0545, 0.6242, 0.6171], ["O", 0.9303, 0.9233, 0.8942], ["Al", 0.9967, 0.1524, 0.6514], ["O", 0.5905, 0.6067, 0.9827], ["O", 0.5884, 0.1996, 0.8688], ["O", 0.2715, 0.7457, 0.4884], ["O", 0.9386, 0.2939, 0.9627], ["O", 0.4796, 0.9462, 0.8966], ["Y", 0.7079, 0.6189, 0.7386], ["Al", 0.1941, 0.2329, 0.5905], ["Al", 0.1073, 0.0722, 0.7368], ["O", 0.1346, 0.5794, 0.4729], ["O", 0.6139, 0.6106, 0.8865], ["O", 0.1928, 0.1992, 0.7579], ["O", 0.4233, 0.0175, 0.8181], ["O", 0.7433, 0.7229, 0.4973], ["O", 0.1421, 0.1723, 0.6369], ["Al", 0.5656, 0.0607, 0.6486], ["O", 0.3617, 0.1786, 0.8787], ["O", 0.6178, 0.1065, 0.4561], ["Al", 0.7977, 0.9719, 0.6151], ["Al", 0.6566, 0.2746, 0.7429], ["O", 0.7496, 0.0673, 0.8303], ["Y", 0.5192, 0.7972, 0.834], ["O", 0.5104, 0.3317, 0.4855], ["Al", 0.9217, 0.8748, 0.7613], ["O", 0.7768, 0.8911, 0.5702], ["Al", 0.1797, 0.0978, 0.5018], ["O", 0.6496, 0.6548, 0.807], ["O", 0.3488, 0.7429, 0.8862], ["O", 0.1473, 0.5995, 0.8268], ["Al", 0.0837, 0.8763, 0.91], ["Al", 0.4362, 0.4441, 0.7265], ["O", 0.4128, 0.7588, 0.6296], ["Al", 0.2079, 0.6337, 0.5229], ["O", 0.5823, 0.7407, 0.7059], ["O", 0.2912, 0.7689, 0.8027], ["O", 0.5726, 0.1563, 0.765], ["O", 0.1193, 0.6731, 0.5681], ["O", 0.7926, 0.6148, 0.6744], ["O", 0.574, 0.4976, 0.5709], ["O", 0.7498, 0.866, 0.6549], ["O", 0.4408, 0.5983, 0.8186], ["O", 0.7089, 0.8269, 0.8602], ["O", 0.0029, 0.8337, 0.9618], ["Al", 0.2163, 0.7627, 0.8533], ["Al", 0.9544, 0.3667, 0.5942], ["O", 0.693, 0.4084, 0.8218], ["O", 0.8039, 0.793, 0.735], ["Al", 0.8482, 0.4697, 0.6724], ["O", 0.2241, 0.647, 0.743], ["O", 0.7052, 0.4827, 0.4839], ["O", 0.4719, 0.0018, 0.607], ["O", 0.8557, 0.5935, 0.7899], ["O", 0.7855, 0.9939, 0.9566], ["O", 0.2424, 0.1173, 0.5538], ["O", 0.5156, 0.1323, 0.5394], ["O", 0.5594, 0.7499, 0.558], ["O", 0.8857, 0.8384, 0.8139], ["O", 0.195, 0.6277, 0.6441], ["Al", 0.6815, 0.8786, 0.7116], ["Al", 0.8658, 0.1415, 0.739], ["Al", 0.3868, 0.2239, 0.6609], ["O", 0.7564, 0.229, 0.7023], ["Y", 0.4268, 0.0118, 0.7476], ["Al", 0.2101, 0.8135, 0.7542], ["O", 0.5619, 0.9737, 0.6934], ["O", 0.5868, 0.4173, 0.7361], ["O", 0.4865, 0.5685, 0.4893], ["O", 0.7667, 0.0141, 0.7392], ["Al", 0.7193, 0.7613, 0.5492], ["O", 0.0332, 0.0498, 0.4892], ["Al", 0.3979, 0.1181, 0.5726], ["O", 0.993, 0.1683, 0.7065], ["O", 0.2316, 0.9262, 0.9459], ["O", 0.7923, 0.2533, 0.7799], ["Al", 0.8542, 0.8662, 0.9405]]}, "definitions": "The barrier for holes is the channel's valence edge less the insulator's, and that for electrons is the insulator's conduction edge less the channel's. By our own rule, the glass's valence edge passes over one filled level for every 20 anions, which in oxides usually puts it 0.2 to 0.7 eV under the highest, and with nitrogen can put it further. Its conduction edge passes over up to as many empty levels that are spread over fewer than ten atoms.", "run_times": ["r²SCAN and HSE06 on the channel's crystal in our DFT code (8 atoms): 40 s on 16 vCPUs (AMD EPYC).", "melt, quench and vibrations of the glass with PET-MAD, 6 runs (120 atoms): 1,290 to 1,602 s each on 4 vCPUs (Intel Xeon).", "r²SCAN relaxation of the glass in our DFT code, 6 runs (120 atoms): 128 to 296 s each on 16 vCPUs (AMD EPYC, Intel Xeon).", "levels of the glass in our DFT code, once with HSE06 and twice with dielectric-dependent PBE0, 6 runs (120 atoms): 147 to 430 s each on 16 vCPUs (AMD EPYC, Intel Xeon).", "melt and quench of the insulator on the channel with PET-MAD, 10 runs (244 atoms): 1,298 to 1,813 s each on 16 vCPUs (AMD EPYC).", "r²SCAN relaxation of the stack in our DFT code, 10 runs (244 atoms): 127 to 325 s each on 16 vCPUs (AMD EPYC, Intel Xeon)."]}